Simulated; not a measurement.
{"formula": "NaLiRhF5", "space_group": "C2/c", "property": "electric field gradients and quadrupole couplings", "method": {"name": "r²SCAN", "program": "dft", "known_error": "In our tests on 74 crystals, 83 quadrupole couplings of various elements lay typically 10% from the measured ones, and within 25% four times in five, though small ones can be far off."}, "notes": ["The gradients are for atoms at rest. Vzz is the tensor's principal value of largest size. A coupling is the size of eQVzz/h, for the isotope's tabulated quadrupole moment Q (Stone, IAEA, INDC(NDS)-0833, 2021). A site's number counts its element's sites in the structure's order.", "The remaining notes are on the crystal's structure and ground state.", "In our tests on compounds of Rh, Ir, Pd, Pt or Au with oxygen or a halogen, the gap in r²SCAN was typically 30 to 50% narrower than HSE06's, which may itself be too wide."], "caution": "Some of these results are doubtful; see the notes after them.", "values": {"sites": {"Na": {"Vzz_1e21_V_per_m2": 1.5, "asymmetry": 0.67, "Vzz_axis": "at 81° to its shortest bond (to F)", "isotope": "23Na", "quadrupole_coupling_size_MHz": 3.77, "highest_NQR_line_MHz": 2.02}, "Li": {"Vzz_1e21_V_per_m2": 0.061, "asymmetry": 0.71, "isotope": "7Li", "quadrupole_coupling_size_MHz": 0.059, "highest_NQR_line_MHz": 0.032}, "Rh": {"Vzz_1e21_V_per_m2": 5.91, "asymmetry": 0.45}, "F1": {"Vzz_1e21_V_per_m2": 15.6, "asymmetry": 0.84}, "F2": {"Vzz_1e21_V_per_m2": 14.5, "asymmetry": 0.09}, "F3": {"Vzz_1e21_V_per_m2": 14.6, "asymmetry": 0.02}}}, "structure": {"cell": {"a": 6.483, "b": 9.165, "c": 7.171, "beta": 112.34}, "sites": [["Na", "4e", 0, 0.3514, 0.25], ["Li", "4e", 0, 0.6883, 0.25], ["Rh", "4a", 0, 0, 0], ["F", "4e", 0, 0.0933, 0.25], ["F", "8f", 0.1243, 0.1904, 0.6208], ["F", "8f", 0.1872, 0.4403, 0.9362]], "relaxed_in": "r²SCAN", "starting_structure": "a calculated one from the Alexandria database"}, "ground_state": {"method": "r²SCAN", "program": "dft", "energy_above_hull_meV_per_atom": 15, "magnetic_order": "none"}, "notes_on_the_results": {"notes": ["Where the asymmetry is near 1, Vzz's sign and axis say little."]}, "run_times": {"this_property": ["r²SCAN single point with electric field gradients (16 atoms, 192 k-points): 4 s on 16 vCPUs (AMD EPYC)."]}}